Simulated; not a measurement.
{"material": "P4/nmm LaOF(101) on monolayer MoTe₂", "what": "A dielectric film's permittivity, and the inverse capacitance of its ideal interface, calculated in r²SCAN+rVV10", "check_against_measurements": "The interface capacitance from this method failed its check against measurements, so it is only an ideal, abrupt interface's and shouldn't be taken for a real device's. On six measured capacitors it did worse than guessing, being about 60 m²/F too low for two of amorphous Al₂O₃, for which sapphire stood in, and from 7 too low to 9 too high for the others. The permittivities were far better than guessing, but also missed the bars that were set beforehand: the static one through a few crystals with soft modes, and the electronic one narrowly.", "cell": {"method": "Both lattices are from r²SCAN+rVV10 in VASP, and the channel is strained to fit the film. This is the pair's smallest fit, whose faces needn't be those that would grow. The learned potential PET-MAD, with D3's dispersion, relaxed 32 placings and chose the endings and how the two lie, on a thicker channel that was then cut to one layer. r²SCAN+rVV10 in our DFT code then relaxed the stack to 0.01 eV/Å, within any symmetry that it nearly had, and with the channel's furthest plane of atoms held where that potential left it. The DFT runs have no spin. It wasn't searched for unstable modes, and nothing tests whether the two would react.", "film": {"bulk_lattice_lengths_A": [4.059, 4.059, 5.797], "atoms": 126, "thickness_between_outer_atoms_A": 21.5, "plane_at_the_interface_before_relaxing": "3 O and 3 F"}, "channel": {"bulk_lattice_lengths_A": [3.546, 3.546, 14.239], "atoms": 24, "thickness_between_outer_atoms_A": 3.6, "plane_at_the_interface_before_relaxing": "8 Te", "strain_in_the_plane": "−0.2% and −0.9%"}, "shortest_distance_across": "3.21 Å, from the channel's Te to the film's O"}, "warnings": ["The film meets the channel with a bare cut of its crystal, whose atoms lack neighbours. A real, passivated face may lie further off, and each Å of vacuum adds 11.3 m²/F."], "definitions": "The permittivity is along the film's normal. For a film of thickness t, 1/C per area is t/(ε ε₀) plus this one interface's inverse capacitance, and a capacitor's other interface adds its own. t counts from where the film would begin if all its atoms had the density of its middle, and each Å by which that plane is moved into the film adds 11.29/ε m²/F. A negative value only means that the film acts thinner than t. The added oxide thickness is the same quantity in Å of SiO₂. The channel's quantum capacitance is left out, and is a further term in series, which can be far larger. Here t counts from 2.08 Å above the channel's highest atom. Our DFT code's own output counts t from the input's dielectric_boundary, midway between the two sides, so it prints another value.", "with_relaxed_ions": {"method": "r²SCAN+rVV10, on 6×3 k-points with 0.026 eV of Fermi–Dirac smearing. A charged sheet over the film draws in 3×10¹² electrons per cm², and the values come from a straight line through the potential's change in the film. The ions relax in its field, at 0 K, with the film free along its normal and in shear but clamped in its plane. Constant forces cancel those that the first relaxation left.", "program": "Our DFT code (PAW, 500 eV)", "known_error": "The permittivity was a median of 4% from measurements at room temperature, on 39 crystals, but four of the five measured above 30 came out 18 to 110% too high. The inverse capacitance failed its check, and in trials on about 40 stacks a thicker film, a tighter relaxation or an electrode's finer k-mesh moved it by up to 0.8 m²/F, but for one that then fell into another structure.", "errors_from_the_lines_bend_and_any_leak_alone": {"permittivity": 0.07, "inverse_capacitance_m2_per_F": 0.05}, "static_permittivity": 13.6, "inverse_interface_capacitance_m2_per_F": 6.2, "added_oxide_thickness_A": 2.1}, "with_frozen_ions": {"method": "r²SCAN+rVV10, on 6×3 k-points with 0.026 eV of Fermi–Dirac smearing. A charged sheet over the film draws in 3×10¹² electrons per cm², and the values come from a straight line through the potential's change in the film. The ions are frozen.", "program": "Our DFT code (PAW, 500 eV)", "known_error": "The permittivity was 5% too high on average, against 36 measured crystals. This inverse capacitance wasn't compared with measurements. A k-mesh twice as fine moved it by up to 0.3 m²/F on ten electrodes. VASP repeated it within 0.5 on five of the six stacks that had a value in both codes.", "errors_from_the_lines_bend_and_any_leak_alone": {"permittivity": 0.006, "inverse_capacitance_m2_per_F": 0.07}, "electronic_permittivity": 3.41, "inverse_interface_capacitance_m2_per_F": 7.7, "added_oxide_thickness_A": 2.6}, "bulk_crystal": {"method": "The dielectric response of the film's bulk crystal in r²SCAN+rVV10, along the film's normal, at 0 K and in a fixed cell", "program": "our DFT code", "known_error": "Against measurements, the electronic value was 5% too high on average (41 crystals). The static one was a median of 5% off (43), but up to 60% too high where a mode is soft, and over three times too high in rutile.", "pressure_at_this_lattice_GPa": 0.3, "static_permittivity": 13.5, "electronic_permittivity": 3.42}, "structure": {"about": "As relaxed above. The first 126 atoms are the film's.", "cell_in_the_plane_A": [[0.0, 7.077], [-12.176, 0.0]], "symbols": "O F La La O F O F La La O F O F La La O F O F La La O F O F La La O F O F La La O F O F La La O F O F La La O F O F La La O F O F La La O F O F La La O F O F La La O F O F La La O F O F La La O F O F La La O F O F La La O F O F La La O F O F La La O F O F La La O F O F La La O F O F La La O F Te Mo Te Te Mo Te Te Mo Te Te Mo Te Te Mo Te Te Mo Te Te Mo Te Te Mo Te", "positions_A": "-6.30 5.91 34.12; -8.33 2.45 34.12; -8.33 4.95 33.45; -6.30 1.05 33.25; -8.33 0.03 32.51; -6.30 3.57 32.48; -6.30 1.19 30.88; -8.33 4.75 30.91; -8.33 0.17 30.14; -6.30 3.39 29.94; -8.33 2.37 29.21; -6.30 5.89 29.21; -6.30 3.53 27.54; -8.33 -0.01 27.54; -8.33 2.50 26.82; -6.30 5.72 26.59; -8.33 4.69 25.87; -6.30 1.15 25.87; -6.30 5.85 24.21; -8.33 2.32 24.21; -8.33 4.83 23.49; -6.30 0.97 23.27; -8.33 -0.06 22.54; -6.30 3.48 22.54; -6.30 1.11 20.88; -8.33 4.65 20.88; -8.33 0.08 20.16; -6.30 3.30 19.93; -8.33 2.27 19.22; -6.30 5.81 19.21; -6.30 3.43 17.54; -8.33 -0.10 17.55; -8.33 2.41 16.82; -6.30 5.63 16.61; -8.33 4.61 15.87; -6.30 1.05 15.85; -6.30 5.77 14.24; -8.34 2.21 14.29; -8.33 4.75 13.51; -6.30 0.85 13.31; -8.33 -0.10 12.63; -6.33 3.32 12.70; -2.24 5.91 34.12; -4.27 2.45 34.12; -4.27 4.95 33.45; -2.24 1.05 33.25; -4.27 0.03 32.51; -2.24 3.57 32.48; -2.24 1.19 30.88; -4.27 4.75 30.91; -4.27 0.17 30.14; -2.24 3.39 29.94; -4.27 2.37 29.21; -2.24 5.89 29.21; -2.24 3.53 27.54; -4.27 -0.01 27.54; -4.27 2.50 26.82; -2.24 5.72 26.59; -4.27 4.69 25.87; -2.24 1.15 25.87; -2.24 5.85 24.21; -4.27 2.32 24.21; -4.27 4.83 23.49; -2.24 0.97 23.27; -4.27 -0.06 22.54; -2.24 3.48 22.54; -2.24 1.11 20.88; -4.27 4.65 20.88; -4.27 0.08 20.16; -2.24 3.30 19.93; -4.27 2.27 19.21; -2.24 5.81 19.22; -2.24 3.43 17.54; -4.27 -0.10 17.55; -4.27 2.41 16.82; -2.24 5.63 16.61; -4.27 4.61 15.87; -2.24 1.06 15.86; -2.25 5.77 14.25; -4.27 2.22 14.28; -4.27 4.75 13.51; -2.25 0.85 13.32; -4.26 -0.12 12.64; -2.24 3.37 12.68; -10.36 5.91 34.12; -12.39 2.45 34.12; -12.39 4.95 33.45; -10.36 1.05 33.25; -12.39 0.03 32.51; -10.36 3.57 32.48; -10.36 1.19 30.88; -12.39 4.75 30.91; -0.21 0.17 30.14; -10.36 3.39 29.94; -0.21 2.37 29.21; -10.36 5.89 29.21; -10.36 3.53 27.54; -0.21 -0.01 27.54; -0.21 2.50 26.82; -10.36 5.72 26.59; -0.21 4.69 25.87; -10.36 1.15 25.87; -10.36 5.85 24.21; -0.21 2.32 24.21; -0.21 4.83 23.49; -10.36 0.97 23.27; -0.21 -0.06 22.54; -10.36 3.48 22.54; -10.36 1.11 20.88; -0.21 4.65 20.88; -0.21 0.08 20.16; -10.36 3.30 19.93; -0.21 2.27 19.21; -10.36 5.81 19.21; -10.36 3.43 17.54; -0.21 -0.10 17.55; -0.21 2.41 16.82; -10.36 5.63 16.61; -12.39 4.61 15.87; -10.37 1.05 15.85; -10.36 5.77 14.24; -12.39 2.22 14.28; -0.22 4.75 13.51; -10.36 0.85 13.31; -0.23 -0.12 12.64; -10.34 3.33 12.68; -8.48 2.11 6.00; -9.50 3.87 7.80; -8.48 2.11 9.62; -5.44 0.34 6.02; -6.45 2.12 7.81; -5.46 0.35 9.61; -8.47 5.64 6.00; -9.47 0.33 7.80; -8.48 5.62 9.61; -5.42 3.88 6.03; -6.45 5.65 7.81; -5.42 3.89 9.61; -2.39 2.10 6.02; -3.39 3.88 7.82; -2.39 2.09 9.62; -11.52 0.34 6.02; -0.35 2.11 7.81; -11.49 0.35 9.60; -2.39 5.65 6.02; -3.41 0.33 7.83; -2.38 5.65 9.64; -11.53 3.88 6.01; -0.36 5.66 7.82; -11.53 3.89 9.61"}, "run_times": ["structure search with the learned potential PET-MAD and D3 (174 atoms): 216 s on 16 vCPUs (AMD EPYC).", "r²SCAN+rVV10 relaxation of the stack in our DFT code (150 atoms): 719 s on 32 vCPUs (AMD EPYC).", "r²SCAN+rVV10 gating of the stack with frozen ions in our DFT code (150 atoms): 1,061 s on 32 vCPUs (AMD EPYC).", "r²SCAN+rVV10 gating of the stack with relaxed ions in our DFT code (150 atoms): 6,419 s on 60 vCPUs (Intel Xeon).", "r²SCAN+rVV10 dielectric response of the bulk crystal in our DFT code (6 atoms): 29 s on 16 vCPUs (AMD EPYC)."]}